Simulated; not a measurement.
{"formula": "In2USnBr8", "space_group": "P-1", "property": "Mössbauer parameters", "of": {"nucleus": "119Sn"}, "method": {"name": "r²SCAN", "program": "dft", "known_error": "In our tests its isomer shifts missed 27 measured ones by 0.12 mm/s on average, and its splittings were typically a quarter off, and too large for tin(II)."}, "notes": ["The parameters are for atoms at rest. Velocities are for the γ ray of 23.87 keV. They are calculated without the U, on the structure and in the magnetic order that r²SCAN+U gave. The splitting has the sign of eQVzz, for the excited level's tabulated quadrupole moment Q of −132 mb (Stone, IAEA, INDC(NDS)-0833, 2021).", "The hyperfine field rests on the calculated magnetic order, leaves out its orbital and dipolar parts, and isn't given as a value. At Sb in Pd₂MnSb it was 15% too large (Phys. Rev. C 13, OSTI 7362589).", "The isomer shift is against CaSnO₃ or SnO₂, from the density at the nucleus by a straight line that is fitted to the measured shifts of 27 sites. How well it ranks similar crystals hasn't been tested.", "Spin–orbit coupling is left out, which can move the gradients at and beside In, U and Sn. In our tests it moved some heavy elements' by next to nothing, and Bi's in Bi₂Se₃ by over half.", "The gradients are those of the magnetic state, whose order, uneven filling of the orbitals or slight distortion can give a site a gradient or an asymmetry that the structure's symmetry forbids.", "The remaining notes are on the crystal's structure and ground state.", "The ground state's moments on uranium are the spins alone, without the orbital moments that spin–orbit coupling brings. The real moments on uranium, and their order, may be quite different, or they may vanish.", "In our tests on UO₂, CeO₂ and CeF₃, the gap in r²SCAN+U was about 1 to 3 eV too narrow (against the measured gaps in Chen and Kaltsoyannis, J. Phys. Chem. C 126, 11426, 2022; Lukens et al., Chemical Science, 2023; and Itoh et al., Journal of Luminescence, 2009).", "r²SCAN+U can choose the wrong magnetic order, or give one to a crystal that really has none."], "caution": "The crystal's structure or ground state is in some doubt; see the notes after the results.", "values": {"sites": {"Sn": {"isomer_shift_mm_per_s": 4.18, "quadrupole_splitting_mm_per_s": 0.66, "Vzz_1e21_V_per_m2": -7.81, "asymmetry": 0.39, "Vzz_axis": "towards a neighbouring Br", "contact_hyperfine_field_T": null}}}, "structure": {"cell": {"a": 7.238, "b": 8.035, "c": 8.794, "alpha": 75.48, "beta": 73.11, "gamma": 74.02}, "sites": [["In", "2i", 0.4347, 0.3755, 0.7688], ["U", "1a", 0, 0, 0], ["Sn", "1b", 0, 0, 0.5], ["Br", "2i", 0.1785, 0.6498, 0.0525], ["Br", "2i", 0.2198, 0.6335, 0.5255], ["Br", "2i", 0.2495, 0.071, 0.1594], ["Br", "2i", 0.2562, 0.0623, 0.6872]], "relaxed_in": "r²SCAN+U (U = 1 eV on uranium)", "starting_structure": "a calculated one from the Alexandria database"}, "ground_state": {"method": "r²SCAN+U", "program": "dft", "energy_above_hull_meV_per_atom": 65, "magnetic_order": "ferromagnetic", "kind_of_order_is_decided_in_this_method": false}, "notes_on_the_results": {"notes": ["At Sn the calculation gives a contact hyperfine field of −4.6 T, counted as positive along the crystal's net spin moment.", "By Löwdin's projections, Sn's valence shell holds 1.96 s and 1.41 p electrons, of which the p orbital along the axis of Vzz holds 0.52 electrons, and the two across it 0.44 each on average. These counts move charge from anions to cations, so they compare only between sites with like neighbours, and to about 0.03 electron. In our tests an imbalance of under 0.2 electron followed the gradient poorly. In a few test crystals an s electron was worth about +3.6 mm/s of shift, and a p electron −0.4.", "The remaining notes are on the crystal's structure and ground state.", "The crystal's relaxation moved far from the starting structure.", "The crystal's relaxation began in space group P2/m with 12 atoms in the primitive cell, and didn't keep that symmetry.", "The magnetic order is undecided, since the lowest states are too close to rank with confidence.", "The electrons with a U may settle in several states, and this is the lowest that a search found in this cell. An order of f orbitals can distort a crystal far more here than it really does."]}, "run_times": {"this_property": ["r²SCAN single point, 3 runs (12 atoms, spin-polarised): from 61 s (36 k-points) to 92 s (80 k-points) on 16 vCPUs (Intel Xeon), summing to 4.1 min.", "r²SCAN single point with electric field gradients (12 atoms, 80 k-points, spin-polarised): 89 s on 16 vCPUs (Intel Xeon).", "Together these used 89 vCPU-minutes."]}}